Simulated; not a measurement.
{"formula": "BiSb7Te12", "space_group": "C2/m", "property": "point defect", "of": {"defect": "interstitial H"}, "method": {"name": "r²SCAN+rVV10 supercell at one k-point, searched from several starting structures in PBEsol, corrected for its size, and set against HSE06's band edges", "program": "VASP 6.6.1, with our DFT code for the band edges and the permittivity, and pydefect 0.10.1 for the correction", "known_error": "Hydrogen's levels were 0.07 eV from measured ones on average in eight semiconductors; formation energies were 0.5 eV off for Schottky and Frenkel pairs, nearly all in halides, and a like calculation of neutral oxygen vacancies was 0.8 eV off."}, "notes": ["H₂ is taken as no richer than at 1000 K and 1 bar, and all else is at 0 K.", "Only its likeliest places were calculated, so a lower one may have been missed. Only the nearest neighbours are listed, so longer bonds may be left out.", "The remaining notes are on the crystal's structure and ground state.", "The ground state's band edges weren't searched for again with spin–orbit coupling, so its gap with that may be too wide. The ground state's two gaps alone don't show whether spin–orbit coupling has inverted the bands.", "Without spin–orbit coupling, the gap in r²SCAN+rVV10 of a compound of Pb, Bi or Po can be far wider than the real one, as it is in PbTe and Bi₂Te₃.", "With spin–orbit coupling a gap in r²SCAN+rVV10 is usually too narrow, unless the bands are inverted, so it needn't be nearer the real one than the gap without."], "values": {"host_band_gap_eV": 0.48, "stable_charges": [1, -1], "transition_levels": [{"charges": "+1/-1", "above_valence_band_eV": 0.34, "below_conduction_band_eV": 0.14}], "formation_energy_with_fermi_level_at_valence_band_top_eV": {"+1": 1.51, "-1": 2.2}, "formation_energy_with_fermi_level_in_mid_gap_eV": 1.75, "growth_for_these_energies": {"favours_the_defect": "most", "chemical_potentials_from_elements_at_0_K_eV": {"H": -0.71}, "in_equilibrium_with": ["H₂ gas at 1000 K and 1 bar"]}}, "structure": {"cell": {"a": 14.898, "b": 17.192, "c": 11.474, "beta": 115.62}, "sites": [["Bi", "4i", 0.1035, 0, 0.8066], ["Sb", "4i", 0.3949, 0, 0.1879], ["Sb", "8j", 0.1004, 0.2498, 0.8055], ["Sb", "8j", 0.146, 0.375, 0.1919], ["Sb", "8j", 0.1477, 0.1257, 0.1908], ["Te", "2a", 0, 0, 0], ["Te", "2b", 0, 0.5, 0], ["Te", "4g", 0, 0.2499, 0], ["Te", "4i", 0.2198, 0, 0.6411], ["Te", "4i", 0.2852, 0, 0.3531], ["Te", "8j", 0.0341, 0.3754, 0.3547], ["Te", "8j", 0.0393, 0.1284, 0.3591], ["Te", "8j", 0.215, 0.2503, 0.6455], ["Te", "8j", 0.2491, 0.3741, -0.0004]], "relaxed_in": "r²SCAN+rVV10", "starting_structure": "an ordered model of a disordered alloy, made by putting other elements into a structure from the Materials Project or the Crystallography Open Database and relaxing it with the learned potential PET-OMat"}, "ground_state": {"method": "r²SCAN+rVV10", "program": "our DFT code", "energy_above_hull_meV_per_atom": 0, "magnetic_order": "none"}, "notes_on_the_results": {"notes": ["Charges from +1 to −1 were calculated, in a supercell of 80 atoms whose images lie 13.7 Å apart. There, at one mean-value k-point, away from Γ, VASP relaxed twelve defect structures with PBEsol, and then, with r²SCAN+rVV10, the best at each charge that the defect held. A relaxation stops, often at its first step in the second functional, once it is predicted to gain under 4 meV more in the first or 8 meV in the second, and that gain is counted. One that runs out of steps may have up to 50 meV left. The size correction (after Kumagai and Oba) uses a static permittivity of 24 to over 200 by axis, from our DFT code's perturbation theory with r²SCAN. That functional gives this crystal a direct gap of only 0.34 eV, so the permittivity is a rough one, from a coarse k-mesh that avoids the points of high symmetry.", "Aligned by the mean electrostatic potential, HSE06's valence-band top lies 0.12 eV below r²SCAN+rVV10's, and its conduction-band bottom 0.05 eV above r²SCAN+rVV10's, whose gap is 0.31 eV with the supercell's settings. These values leave out spin–orbit coupling, which narrows the ground state's gap by 0.14 eV. Unless it is said below, a deep level stays put while those edges move, so its depth changes by that edge's shift.", "The level (+1/−1) takes more than one electron at once (negative U), and there the charge 0 lies 0.14 eV higher by a hydrogen-like estimate.", "At a charge of +1, it has 2 Te at 1.82 to 2.10 Å. At a charge of −1, it has 2 Sb at 1.98 Å."]}, "run_times": {"this_property": ["Our DFT code, r²SCAN single point (40 atoms, 8 k-points): 31 s on 4 vCPUs (Intel Xeon).", "Our DFT code, r²SCAN single point (40 atoms, 36 k-points): 30 s on 16 vCPUs (AMD EPYC).", "Our DFT code, r²SCAN single point with band energies, 4 runs (40 atoms, 3×3×3 k-mesh): from 37 s (bands at 30 k-points) to 77 s (bands at 59 k-points) on 16 vCPUs (AMD EPYC), summing to 3.2 min.", "Our DFT code, r²SCAN single point with band energies (40 atoms, 18 k-points, bands at 4 k-points): 75 s on 4 vCPUs (Intel Xeon 6975P-C).", "Our DFT code, HSE06 single point with band energies (40 atoms, 4 k-points, bands at 5 k-points): 10 min on 32 vCPUs (AMD EPYC).", "Our DFT code, r²SCAN DFPT permittivity and Born charges with their ground state (40 atoms, 9 k-points): 3.4 min on one H100 GPU.", "Our DFT code, r²SCAN DFPT Γ-point phonons with their ground state (40 atoms, 9 k-points): 11 s on one H100 GPU.", "pydefect, finite-size charge corrections, 13 runs: 2 to 4 s each on 4 vCPUs, summing to 36 s.", "Its runs, timed or not, include those on the perfect crystal, and any on an element, but not those behind its hull of competing phases."]}}